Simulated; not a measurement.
{"formula": "AlN", "space_group": "Fm-3m", "property": "surface energy and band edges", "of": {"face": "(1 1 0)", "termination": "AlN, with AlN at 1.43 Å beneath it as cut"}, "method": {"name": "r²SCAN on a slab, with HSE06 for the band edges that are marked so", "program": "dft", "known_error": "In our tests on ten faces, ionisation energies were on average 0.4 eV off in HSE06 and 0.8 in r²SCAN, and up to 1.1 and 1.7 too low (MgO), and seven faces' affinities 0.3 and 0.4 eV off on average, and up to 0.9 and 1.2; the surface energy is untested."}, "notes": ["The band edges are the crystal's own, and leave out the face's states in the gap.", "The cut breaks 34.7 Al–N (2.02 Å) bonds per nm², for the two new faces together.", "The slab is bare and stoichiometric. A learned potential (PET-OMat) chose its cut and starting positions, from which r²SCAN relaxed it, with its middle held. A reconstruction may have been missed.", "The remaining notes are on the crystal's structure and ground state.", "A real form can lie above another if it is made at high pressure or temperature. DFT can also misrank two forms, as r²SCAN puts rutile above anatase, and hcp Co above bcc.", "The gap in r²SCAN is typically 20 to 30% too narrow, by our tests."], "caution": "The crystal's structure or ground state is in some doubt; see the notes after the results.", "structure": {"cell": {"a": 4.038}, "sites": [["Al", "4a", 0, 0, 0], ["N", "4b", 0.5, 0.5, 0.5]], "relaxed_in": "r²SCAN", "starting_structure": "a calculated one from the Materials Project", "slab": {"atoms": 30, "thickness_A": 21.4, "surface_cell": {"a": 2.86, "b": 4.04, "gamma": 90.0}}}, "values": {"surface_energy_J_per_m2": 3.52, "ionisation_energy_eV": 5.51, "electron_affinity_eV": -0.01, "ionisation_energy_hse06_eV": 5.86, "electron_affinity_hse06_eV": -0.22, "gap_at_face_eV": 1.68, "filled_surface_states_above_valence_top_eV": 0.78, "empty_surface_states_below_conduction_bottom_eV": 3.06, "tensile_surface_stress_averaged_over_directions_N_per_m": 1.1, "outer_atoms_move_out_from_slab_middle_A": {"Al": -0.14, "N": -0.04}}, "measured": ["Measured on AlN (phase not stated): electron affinity 1.9 eV (clean surface, approximate).", "Measured on AlN (P63mc): electron affinity 1.9 eV.", "Measured on AlN (P63mc): ionisation energy 9.5 eV (air-exposed epitaxial film, unchanged after sputter and anneal, synchrotron ARUPS)."], "ground_state": {"method": "r²SCAN", "program": "dft", "energy_above_hull_meV_per_atom": 169, "magnetic_order": "none"}, "notes_on_the_results": {"notes": ["Another cut of this face gives 2.52 J/m².", "The remaining notes are on the crystal's structure and ground state.", "The crystal lies 169 meV per atom above another structure of this formula, a measured one (COD 9008860) in space group P6_3mc."]}, "run_times": {"this_property": ["The learned potential PET-OMat, first guess at the structure, which DFT may not use (2 atoms): 6 s on 4 vCPUs (AMD EPYC).", "The learned potential PET-OMat, screening and relaxations of candidate slabs, 3 runs (at most 128 atoms): from 27 s (1 face) to 43 s (7 faces) on 16 vCPUs, summing to 1.7 min.", "r²SCAN relaxation in a fixed cell, 3 runs (cell with vacuum): from 6 s (16 atoms, 36 k-points, 4 steps) to 14 s (22 atoms, 24 k-points, 4 steps) on 4 vCPUs, summing to 31 s.", "r²SCAN relaxation in a fixed cell, 5 runs (cell with vacuum): from 9 s (30 atoms, 16 k-points, 5 steps) to 15 s (60 atoms, 12 k-points, 4 steps) on 16 vCPUs (AMD EPYC), summing to 56 s.", "r²SCAN single point, 13 runs: from 2 s (2 atoms, 768 k-points) to 18 s (30 atoms, 40 k-points, cell with vacuum) on 4 vCPUs, summing to 1.9 min.", "r²SCAN single point, 3 runs (cell with vacuum): from 13 s (42 atoms, 25 k-points) to 14 s (60 atoms, 20 k-points) on 16 vCPUs (AMD EPYC), summing to 40 s.", "r²SCAN single point with band energies, 4 runs (cell with vacuum): from 9 s (22 atoms, 64 k-points, bands at 38 k-points) to 31 s (60 atoms, 20 k-points, bands at 33 k-points) on 16 vCPUs (AMD EPYC), summing to 81 s.", "r²SCAN single point with band energies, 2 runs (2 atoms, bands at 1 k-point): 4 s (7×7×7 k-mesh) and 4 s (432 k-points) on 4 vCPUs (AMD EPYC).", "HSE06 single point with band energies (2 atoms, 7×7×7 k-mesh, bands at 1 k-point): 3 s on 16 vCPUs (AMD EPYC).", "HSE06 single point, 4 runs (cell with vacuum): from 12 s (16 atoms, 25 k-points) to 1.9 min (44 atoms, 9 k-points) on 16 vCPUs (AMD EPYC), summing to 3.4 min.", "Together these used 2.3 vCPU-hours.", "These runs were for 4 cuts of its faces together."]}}